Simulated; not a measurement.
{"step": "CH3C(C)OH* → CH2C(C)OH* + H*", "face": "Ir(211)", "about": "Part of a network of reactions for the thermal atomic layer deposition of Ir on itself. The slab was cut from the crystal at rev-vdW-DF2's lattice (a = 3.859 Å), and is 8.5 Å thick, with its lowest 50% of atoms held. It has (111) terraces three atoms wide, between (100) steps. In rev-vdW-DF2's tests of this slab with Cl, CO and an adatom, a finer k-mesh than the energies' moved an energy of adsorption by up to 0.008 eV (0.4%), a wider cell (where the site was the same) by 0.009 eV (0.5%), and more held layers by 0.02 eV (1.2%), where the percentages are of those energies' mean size.", "method": "Plane-wave PAW DFT in our DFT code. rev-vdW-DF2 made the structures and vibrations, from starts that learned potentials proposed, and r²SCAN+rVV10, optB88-vdW and RPBE are single points on those structures. optB88-vdW is close kin to rev-vdW-DF2, so their agreement shows little, and RPBE has no dispersion, so it binds large fragments too weakly. A star marks what is adsorbed. Each fragment is alone in its cell on a clean face, where a film that grows is crowded and rough. Energies are electronic, with no zero-point energy unless they say so. The slab is Ir72, with its lowest 36 atoms held, in a cell of 1.09 nm² by 25 Å, with a dipole correction. Its k-mesh is 2×2 shifted for structures and 3×3 shifted for energies, which are extrapolated from a Gaussian smearing of 0.2 eV. Each energy had a search for lower electronic states. rev-vdW-DF2's also tested for a magnet, and the other methods have spin only where it found one. Wavenumbers are with the slab held still, so by the reduced mass the stretch of a bond to one of its atoms is too low, by up to about half where that atom is much the lighter. Reactants and products are each at their lowest found, and apart, from runs that aren't among those timed here. Atoms count as bonded within 1.22 times the sum of their covalent radii plus 0.1 Å, and hollows of different stacking aren't told apart.", "search": "The learned potential PET-MAD began 18 scans and 40 guesses with the bonds half made, and refined the lowest, which it also tried at 24 other places. Another learned potential climbed from 32 copies of the lowest tops. DFT tried 3 of the lowest paths, and a lower one may exist. Moves between sites and conformers are taken to be faster than the step. One calculator jumped between all these structures, which is the likely cause of any warning on its trajectory's energy.", "known_errors": ["Against 15 barriers of small molecules on Ru, Rh, Ir and NiAl, derived from measurements (three are those of functionals that match molecular beams, one of them RPBE), the mean absolute error was 0.41 eV (46% of the mean size) in rev-vdW-DF2, 0.50 (55%) in r²SCAN+rVV10, 0.35 (39%) in optB88-vdW and 0.16 (18%) in RPBE. On average rev-vdW-DF2 put the 7 from the gas 0.56 eV (77%) too low, the 5 splittings on the surface 0.29 eV (31%) too low and the 3 recombinations 0.28 eV (22%) too high. In rev-vdW-DF2, 29 differences between them of over 0.2 eV (0.87 on average) were 58% off, and 86% had the right sign. So rev-vdW-DF2 missed our pass mark (0.2 eV and 25%, with differences under 50% off and 85% right in sign). RPBE met it. Trends between faces are barely tested. No measured case had a halogen, a precursor or a large ligand, or was on Mo or a silicide.", "A random 162 steps were searched again on PET-MAD alone, about three times as hard and from another seed. In rev-vdW-DF2 its top was over 0.1 eV lower (about 14% of a typical barrier) in 24, and that much higher in 11. Only 10 of the lower ones were converged saddles that lead to the products, and those were at most 0.5 eV lower.", "As a test of the program alone, VASP made r²SCAN+rVV10 single points on the same structures for 1099 steps of smaller fragments without spin. Its barriers differed from our DFT code's by a mean 0.004 eV (0.6% of their mean size), and by at most 0.03."], "outcome": "The top is a saddle that was converged on DFT's forces, with a negative curvature along its mode. DFT relaxations from its two sides gave the structures before and after it. Those could stop at 0.05 eV/Å, so either may be a shelf and no true minimum.", "top_above_the_reactants_eV": {"rev-vdW-DF2": 0.64, "r²SCAN+rVV10": 0.54, "optB88-vdW": 0.8, "RPBE": 0.95, "range": "0.41 eV, 56% of their mean size (0.26 eV without RPBE)"}, "reaction_energy_eV": {"rev-vdW-DF2": -0.41, "r²SCAN+rVV10": -0.66, "optB88-vdW": -0.21, "RPBE": -0.03, "range": "0.63 eV, 192% of their mean size (0.45 eV without RPBE)", "signs": "too near zero to tell"}, "rates": {"about": "By transition-state theory, at kT/h over the highest in free energy of the top and the two sides, with no tunnelling, diffusion or count of equivalent paths. Where two fragments meet, a constant is per site, and is to be multiplied by both coverages. The adsorbate's atoms vibrate harmonically on a rigid slab, with imaginary modes and those under 50 cm⁻¹ raised to that, which understates the entropy of what is loosely bound.", "°C": [200, 300, 400], "forward": {"rev-vdW-DF2_zero_point_change_to_the_top_eV": -0.15, "rev-vdW-DF2_prefactor_over_the_top_at_300_°C_per_s": "8.1e+11", "log10_rate_constant_per_s": {"rev-vdW-DF2": [6.6, 7.6, 8.2], "r²SCAN+rVV10": [7.7, 8.4, 9.0], "optB88-vdW": [4.9, 6.2, 7.1], "RPBE": [3.3, 4.9, 5.9], "range": [4.4, 3.5, 3.1], "range_without_RPBE": [2.8, 2.2, 1.9]}}, "backward": {"rev-vdW-DF2_zero_point_change_to_the_top_eV": 0.03, "rev-vdW-DF2_prefactor_over_the_top_at_300_°C_per_s": "1.0e+13", "log10_rate_constant_per_s": {"rev-vdW-DF2": [1.4, 3.5, 5.0], "r²SCAN+rVV10": [-0.2, 2.2, 3.8], "optB88-vdW": [1.9, 3.9, 5.3], "RPBE": [2.2, 4.2, 5.5], "range": [2.4, 2.0, 1.7], "range_without_RPBE": [2.1, 1.7, 1.5]}}}, "in_rev-vdW-DF2": {"apart": {"CH3C(C)OH*": "C to 3 Ir", "CH2C(C)OH*": "C to 3 Ir; C to 2 Ir; H to 1 Ir", "H*": "H to 2 Ir"}, "along_the_path": {"before": {"eV_against_the_top_on_the_structures_mesh": -0.24, "parting_C3–H4_Å": 1.12, "bonded": "C to 3 Ir; C to 1 Ir"}, "top": {"eV_against_the_top_on_the_structures_mesh": 0.0, "parting_C3–H4_Å": 1.41, "bonded": "C to 3 Ir; C to 1 Ir (×2); H to 1 Ir"}, "after": {"eV_against_the_top_on_the_structures_mesh": -0.82, "parting_C3–H4_Å": 2.43, "bonded": "C to 3 Ir; C to 1 Ir (×2); H to 2 Ir"}}, "at_the_top": {"bonds_to_the_slab_Å": {"C1–Ir(s)": [2.03, 2.03, 2.04], "C2–Ir(s)": [2.26], "C3–Ir(s)": [2.27], "H4–Ir(s)": [1.67]}, "own_bonds_Å": {"C1–C2": 1.49, "C2–C3": 1.51, "C3–H5": 1.1, "C3–H6": 1.1, "C2–O7": 1.39, "O7–H8": 0.98}, "bader_charge_e": -0.28, "bader_charges_e": {"C1": -0.36, "C2": 0.48, "C3": -0.09, "H4": 0.03, "H5": 0.07, "H6": 0.07, "O7": -1.04, "H8": 0.56}, "work_function_eV": {"clean": 5.53, "with_it": 5.14}, "d_band_centre_of_the_bonded_atoms_when_clean_eV": -2.1, "largest_move_of_a_slab_atom_Å": 0.14, "wavenumbers_cm-1": "702i 134 150 206 282 340 373 417 431 536 599 690 812 872 1048 1079 1136 1199 1313 1390 1964 2953 3020 3491", "structure_Å": "C1 0.00 0.00 0.11; C2 -0.82 -0.49 1.25; C3 -0.31 -1.72 1.96; H4 -0.67 -3.07 1.74; H5 0.78 -1.71 2.12; H6 -0.84 -1.82 2.92; O7 -1.28 0.46 2.16; H8 -1.50 1.27 1.66; Ir(s) -1.23 0.63 -1.39; Ir(s) 0.93 -1.15 -1.27; Ir(s) 1.24 1.45 -0.58; Ir(s) -2.59 -1.17 0.04; Ir(s) -0.54 -2.98 0.08"}}, "run_times": ["a search for a fragment's poses with the learned potential PET-MAD (80 atoms): 644 s on 16 vCPUs (AMD EPYC).", "a search for a step's saddles with the learned potential PET-MAD (80 atoms): 1,147 s on 16 vCPUs (AMD EPYC).", "rev-vdW-DF2 search for a saddle and its ends in our DFT code, with the learned potential PET-MAD choosing the steps (80 atoms): 856 s on 16 vCPUs (AMD EPYC).", "rev-vdW-DF2 relaxation of a slab in our DFT code (72 atoms): 37 s on 16 vCPUs (AMD EPYC).", "rev-vdW-DF2 single point on a slab in our DFT code, with a search for lower electronic states, 3 runs (72 to 80 atoms): 23 to 339 s each on 16 vCPUs (AMD EPYC).", "r²SCAN+rVV10 single point on a slab in our DFT code, with a search for lower electronic states, 2 runs (72 to 80 atoms): 120 to 185 s each on 16 vCPUs (AMD EPYC).", "optB88-vdW single point on a slab in our DFT code, with a search for lower electronic states, 2 runs (72 to 80 atoms): 48 to 164 s each on 16 vCPUs (AMD EPYC, Intel Xeon).", "RPBE single point on a slab in our DFT code, with a search for lower electronic states, 2 runs (72 to 80 atoms): 37 to 119 s each on 16 vCPUs (AMD EPYC, Intel Xeon).", "searches for saddles and their ends with a learned potential, and not DFT (80 atoms): 24 s on one shared H100.", "rev-vdW-DF2 force constants of an adsorbate by finite differences in our DFT code, 2 runs (80 atoms): 385 to 387 s each on 16 vCPUs (AMD EPYC)."]}